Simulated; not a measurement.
{"formula": "BiWO2", "space_group": "R-3m", "property": "electric field gradients and quadrupole couplings", "method": {"name": "r²SCAN+U (U = 3 eV on W)", "program": "dft", "known_error": "In our tests on 74 crystals, none a known magnet or with a U, 83 quadrupole couplings lay typically 10% from the measured ones, but small ones can be far off, and in four salts with nearly degenerate d orbitals Fe's Mössbauer splittings were mostly 1.6 to 3 times too large."}, "notes": ["The gradients are for atoms at rest. Vzz is the tensor's principal value of largest size. A coupling is the size of eQVzz/h, for the isotope's tabulated quadrupole moment Q (Stone, IAEA, INDC(NDS)-0833, 2021, and for Bi arXiv:2503.19488). The gradients are calculated with harder PAW data than usual, which can change the gradients at elements other than Bi by about a tenth.", "Spin–orbit coupling is left out, which can move the gradients at and beside Bi and W. In our tests it moved some heavy elements' by next to nothing, and Bi's in Bi₂Se₃ by over half.", "The remaining notes are on the crystal's structure and ground state.", "The magnetic orders were compared without spin–orbit coupling, which is strong on W, and can change which is lowest.", "r²SCAN+U can choose the wrong magnetic order, or give one to a crystal that really has none."], "caution": "Some of these results are doubtful; see the notes after them.", "structure": {"cell": {"a": 3.384, "c": 19.896}, "sites": [["Bi", "3a", 0, 0, 0], ["W", "3b", 0, 0, 0.5], ["O", "6c", 0, 0, 0.1203]], "relaxed_in": "r²SCAN+U (U = 3 eV on W)", "starting_structure": "a calculated one from the Alexandria database"}, "values": {"sites": {"Bi": {"Vzz_1e21_V_per_m2": 106, "asymmetry": 0.01, "Vzz_axis": "along c (towards a neighbouring O)", "isotope": "209Bi", "quadrupole_coupling_size_MHz": 1085, "highest_NQR_line_MHz": 181}, "W": {"Vzz_1e21_V_per_m2": 21.8, "asymmetry": 0.09}, "O": {"Vzz_1e21_V_per_m2": 0.74, "asymmetry": 0.57, "isotope": "17O", "quadrupole_coupling_size_MHz": 0.455, "highest_NQR_line_MHz": 0.129}}}, "ground_state": {"method": "r²SCAN+U", "program": "dft", "energy_above_hull_meV_per_atom": 305, "magnetic_order": "antiferromagnetic", "kind_of_order_is_decided_in_this_method": false}, "notes_on_the_results": {"notes": ["By Löwdin's projections, Bi's p orbital along the axis of Vzz holds 0.51 electrons, and the two across it 1.03 each on average. These counts move charge from anions to cations, so they compare only between sites with like neighbours, and to about 0.03 electron. In our tests such counts followed large changes of a gradient, but not always those of about 10%.", "At W and O, a coarser mesh of k-points may change the gradient by up to a quarter, or by 0.04 × 10²¹ V/m² where it is small.", "The gradients are those of the magnetic state, whose order, uneven filling of the orbitals or slight distortion can give a site a gradient or an asymmetry that the structure's symmetry forbids. Where it makes a site's atoms differ, the largest is given. Vzz runs from +0.35 to +0.74 at O. An NQR line leaves out the hyperfine field of that order, which would split it.", "The remaining notes are on the crystal's structure and ground state.", "The magnetic order is undecided, since the lowest states are too close to rank with confidence.", "In its magnetic order, a distortion strains the crystal by up to 0.5% and shifts atoms by up to 0.02 Å, which is averaged out in the structure that is given.", "The electrons with a U may settle in several states, and this is the lowest that a search found in this cell.", "The crystal comes out as a metal with its U, which suits insulators: a U favours moments, and an order of charges or orbitals that would open a gap can be missed.", "Spin–orbit coupling takes the ground state's density of states at the Fermi level from 0.13 to 0.17 per eV per atom.", "A U works against bonds between atoms of Mo or W, and favours moments in their place: in our tests with r²SCAN, it removed the pairs of MoO₂'s measured structure, and took the real La₂Mo₂O₇ from 9 to 67 meV per atom above the hull. Here such atoms have moments and lie near enough to bond, so those moments, the structure and any gap may be false, and the crystal may seem more stable than it is."]}, "run_times": {"this_property": ["r²SCAN+U single point with electric field gradients (16 atoms, 702 k-points, spin-polarised, 800 eV cutoff): 2.8 min on 32 vCPUs (AMD EPYC).", "r²SCAN+U single point with electric field gradients (16 atoms, 378 k-points, spin-polarised, 800 eV cutoff): 3.2 min on 16 vCPUs (AMD EPYC).", "r²SCAN+U single point (16 atoms, 800 k-points, spin-polarised): 85 s on 16 vCPUs (AMD EPYC).", "Together these used 2.7 vCPU-hours."]}}